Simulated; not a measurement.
{"formula": "CuInSe2", "space_group": "I-42d", "property": "relaxed structure and ground state", "method": {"name": "PBE0", "program": "dft", "in_general": "The crystal is relaxed with density functional theory in a plane-wave PAW code, using PBE0, a hybrid functional with a quarter of exact exchange, with spin. DFT starts from a learned potential's guess (PET-MAD or PET-OMat) where that lies near the starting structure, and from the starting structure too where the guess goes far. A few collinear magnetic orders are tried wherever a moment survives, and the relaxation keeps the starting symmetry unless such an order lowers it. All this is at 0 K, for perfectly ordered crystals, without zero-point energy, spin–orbit coupling, a Hubbard U or long-range dispersion forces. Here r²SCAN relaxes each crystal first and searches its magnetic orders. PBE0 then relaxes it again on a coarser k-mesh, and its energy is corrected to the usual mesh by the change that r²SCAN shows between the two. In HSE06, where we tested it, that leaves an error of about 2 meV per atom in an insulator, and up to 20 in a metal. Where both functionals give a crystal no moments and a gap of over 0.15 eV, and r²SCAN shows that the coarser mesh displaces its structure, that is corrected in the same way.", "caveats": ["PBE0 is meant for wide gaps. In our tests, those that it put under 5 eV were 0.5 eV too wide on average, though ZnO's and AgCl's were a little too narrow."]}, "values": {"volume_Å3_per_atom": 24.81, "density_g_per_cm3": 5.63, "formation_energy_eV_per_atom": -0.609, "band_gap_eV": 1.44, "least_direct_gap_eV": 1.44, "magnetic_order": "none"}, "structure": {"cell": {"a": 5.822, "c": 11.715}, "sites": [["Cu", "4a", 0, 0, 0], ["In", "4b", 0, 0, 0.5], ["Se", "8d", 0.2272, 0.25, 0.125]], "relaxed_in": "PBE0", "starting_structure": "a measured one from the Crystallography Open Database", "before_relaxation": {"space_group": "I-42d", "cell": {"a": 5.784, "c": 11.621}, "sites": [["Cu", "4a", 0, 0, 0], ["In", "4b", 0, 0, 0.5], ["Se", "8d", 0.2274, 0.25, 0.125]]}}, "measured": ["Measured at 293 K: a = 5.784 Å and c = 11.621 Å (Souilah et al., Journal of Solid State Chemistry, 2010; COD 1563481). The relaxed volume is 2.1% larger. In the measured cell, the relaxed fractional coordinates put every atom within 0.01 Å of its measured place."], "notes_on_the_results": {"notes": ["Relaxed CuInSe₂: space group I-42d, 8 atoms in the primitive cell, 24.81 Å³ per atom, 5.63 g/cm³", "Neighbours: Cu has 4 Se at 2.45 Å [CuSe₄ tetrahedron]. In has 4 Se at 2.60 Å [InSe₄ tetrahedron]. Se has 2 Cu at 2.45 Å and 2 In at 2.60 Å.", "Formation energy: −0.609 eV per atom, from fcc Cu (space group Fm-3m), tetragonal In (space group I4/mmm) and trigonal Se (space group P3_121).", "Magnetism: no moments. No lower state with moments came from a search in r²SCAN, or from a start with high spins in PBE0.", "r²SCAN had relaxed the crystal to 24.57 Å³ per atom.", "Band gap (PBE0): 1.44 eV, direct, at Γ. On this structure r²SCAN's gap is 0.08 eV, and direct. PBE0 is meant for wide gaps. In our tests, those that it put under 5 eV were 0.5 eV too wide on average, though ZnO's and AgCl's were a little too narrow."]}, "run_times": {"this_calculation": ["r²SCAN single point, 7 runs (8 atoms): from 15 s (200 k-points, light settings) to 2.1 min (200 k-points, spin-polarised, light settings) on 4 vCPUs, summing to 4.0 min.", "r²SCAN relaxation (8 atoms, 200 k-points, 4 steps): 45 s on 4 vCPUs (Intel Xeon).", "PBE0 single point, 5 runs (8 atoms, 75 k-points): from 36 s to 5.1 min (spin-polarised) on 16 vCPUs (Intel Xeon), summing to 11 min.", "PBEsol+U single point (8 atoms, 16 k-points, spin-polarised): 5 s on 4 vCPUs (Intel Xeon).", "PBE0 relaxation (8 atoms, 75 k-points, 4 steps): 2.7 min on 16 vCPUs (Intel Xeon).", "r²SCAN single point with band energies, 3 runs (8 atoms, 245 k-points): from 13 s to 39 s (both of those: bands at 3 k-points) on 4 vCPUs (Intel Xeon), summing to 86 s.", "Together these used 4.1 vCPU-hours."]}}